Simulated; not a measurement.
{"formula": "Ca2Cu5Zn5", "space_group": "Pmmm", "property": "orbital make-up of the electronic states", "method": {"name": "r²SCAN, with Löwdin's projections of the states", "program": "our DFT code", "known_error": "In our tests on 61 crystals, our DFT code and VASP agreed within 0.05 eV on a centre and 1 point on a share nine times in ten, but another choice of orbitals often changes a share by 10 to 60% of itself, and typically moves a centre by 0.1 eV, or by 0.3 for an early metal's d and 0.7 for a metal's p."}, "notes": ["Our DFT code projects the states on free atoms' orbitals, made orthogonal by Löwdin's method, and our own script averages over energy, so counts and shares are approximate.", "A shell's centre is the mean energy of the middle 80% of its filled states, over all its element's atoms, and its marks are the means around their 10% and 90% points. Its count includes its share of the bonds, so a formally empty shell has one too.", "In our tests against measurement (in arXiv:1505.05245 and arXiv:2007.11150), r²SCAN put the d states of Zn and Cd 1.6 to 3.2 eV too high.", "Energies are from the Fermi level, and states are counted down to −12 eV, or −17 for Zn 3d. A shell may have gaps between its marks, so its centre is a mean and needn't be a level. Weight in a distant band can pull a mark far out, and the centre too.", "Densities of states are of both spins, and are converged to about 5%, except beside narrow peaks and in dips. Those at the Fermi level are averaged over about 0.1 eV, so beside a steep edge they take in its tail.", "The empty d shell of Ca is projected on for the shares, and not for the counts.", "The d shell of Ca is wide enough to take in part of the neighbours' states, so its weight at the Fermi level can be too high."], "caution": "Some of these results are doubtful; see the notes after them.", "values": {"filled_shells": {"Cu 3d": {"electrons_per_atom": 9.8, "centre_eV": -3.16, "lower_mark_eV": -4.1, "upper_mark_eV": -2.4}, "Zn 3d": {"electrons_per_atom": 10.0, "centre_eV": -7.57, "lower_mark_eV": -8.0, "upper_mark_eV": -7.2}}, "states_at_the_fermi_level_per_eV_per_atom": 0.36, "mean_states_per_eV_per_atom_in_ranges_from_the_fermi_level": {"−1.5 to 0 eV": 0.37, "−0.3 to 0 eV": 0.34, "0 to 0.3 eV": 0.4, "0 to 1.5 eV": 0.36}, "shares_at_the_fermi_level_percent": {"Ca 3d": 20, "Cu 3d": 9, "Zn 3d": 1, "the rest": 70}, "states_at_the_fermi_level_per_eV_per_atom_of_its_element": {"Ca 3d": 0.42, "Cu 3d": 0.078, "Zn 3d": 0.009}}, "structure": {"cell": {"a": 4.059, "b": 5.174, "c": 9.059}, "sites": [["Ca", "1a", 0, 0, 0], ["Ca", "1g", 0, 0.5, 0.5], ["Cu", "1d", 0.5, 0, 0.5], ["Cu", "4v", 0.5, 0.2479, 0.2511], ["Zn", "1f", 0.5, 0.5, 0], ["Zn", "2q", 0, 0, 0.3333], ["Zn", "2r", 0, 0.5, 0.1737]], "relaxed_in": "r²SCAN", "starting_structure": "a calculated one from the Alexandria database"}, "ground_state": {"method": "r²SCAN", "program": "our DFT code", "energy_above_hull_meV_per_atom": 4, "magnetic_order": "none"}, "notes_on_the_results": {"notes": ["Within 1.5 eV of the Fermi level the density of states, per eV and atom and averaged over about 0.1 eV, is highest (0.46) at −0.80 eV. Within 1.5 eV of the Fermi level it is lowest (0.29) at +1.45 eV.", "The rest of the states lies in shells that aren't named, such as most elements' outer s, or in no orbital, as between the atoms. At the Fermi level it is so large that the named shells are a poor description. Most metals' empty p shells aren't projected on, so their neighbours' counts and shares take in part of that weight."]}, "run_times": {"this_property": ["Our DFT code, r²SCAN single point with density of states, 2 runs (12 atoms, 252 k-points, 1,664-point k-mesh for the density of states): 28 to 31 s each on 16 vCPUs (AMD EPYC).", "Of these, the runs added for the analysis of the shells (methods run: r²SCAN) used 7.5 vCPU-minutes.", "Of these, the runs added for the analysis of the Fermi level (methods run: r²SCAN) used 8.3 vCPU-minutes.", "A calculation may also rest on runs that weren't added for it."]}}